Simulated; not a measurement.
{"formula": "Tl2Te2Se3", "space_group": "C2/m", "property": "plasma frequency and Fermi velocity", "method": {"name": "r²SCAN+rVV10", "program": "The DFT code and BoltzTraP2 26.3.1", "known_error": "In our tests on 28 metals, its plasma frequencies missed the measured ones by 13% in the median and were mostly too high, most of all in the magnets Fe and FeSn, at 1.7 and 2.6 times the measured."}, "notes": ["BoltzTraP2 interpolated the bands from 704 irreducible k-points. The sums over the Fermi surface are at 300 K, without spin–orbit coupling. The plasma frequency is Drude's, unscreened. All electrons are taken to have one mean free path λ, which isn't calculated. Correlations that make electrons heavier are left out."], "structure": {"cell": {"a": 13.952, "b": 4.843, "c": 6.403, "beta": 91.16}, "sites": [["Tl", "4i", 0.3946, 0, 0.2195], ["Te", "4i", 0.1357, 0, 0.3286], ["Se", "2a", 0, 0, 0], ["Se", "4i", 0.2965, 0, 0.7631]], "relaxed_in": "r²SCAN+rVV10", "starting_structure": "a calculated one from the Alexandria database"}, "values": {"plasma_frequency_eV": 4.02, "rms_fermi_velocity_1e5_m_per_s": 8.02, "resistivity_times_mean_free_path_1e-16_ohm_m2": 26.1, "lowest_plasma_frequency_eV": 0.93, "highest_plasma_frequency_eV": 5.63, "resistivity_times_mean_free_path_along_best_axis_1e-16_ohm_m2": 14.4, "resistivity_times_mean_free_path_along_worst_axis_1e-16_ohm_m2": 278}, "ground_state": {"method": "r²SCAN+rVV10", "program": "dft", "energy_above_hull_meV_per_atom": 73, "magnetic_order": "none"}, "notes_on_the_results": {"notes": ["The plasma frequency is 5.63 eV along b, 3.98 at 18° from [101] and 0.93 at 22° from [10−1], with a root mean square of 4.02. On their own k-mesh, these sums have 0.30 states per eV and atom at the Fermi level.", "The resistivity times λ is 14.4 × 10⁻¹⁶ Ω m² along b, 23.8 at 18° from [101] and 278 at 22° from [10−1], with a harmonic mean of 26.1."]}, "run_times": {"this_property": ["r²SCAN+rVV10 single point with band energies, 5 runs (7 atoms, 216 k-points): from 15 s (bands at 102 k-points) to 20 s (bands at 704 k-points) on 16 vCPUs (Intel Xeon), summing to 84 s.", "BoltzTraP2, band interpolation and Boltzmann transport, 3 runs (7 atoms, 3 bands): from 5 s (102 irreducible k-points) to 6 s (704 irreducible k-points) on 4 vCPUs (AMD EPYC), summing to 16 s.", "Together these used 23 vCPU-minutes."]}}